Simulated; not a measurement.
{"formula": "LiBa2CoH6", "space_group": "P-3m1", "property": "Bader charges", "method": {"name": "r²SCAN, with Bader's analysis of the density", "program": "our DFT code", "known_error": "In our tests on over 100 crystals, our DFT code's and VASP's mean charges of an element differed by 0.01 e in the median, and by about 0.3 e at most, in perchlorates, where our DFT code's match a calculation with all the electrons."}, "notes": ["A Bader charge is not an oxidation state: in a salt it's usually smaller, and in an alloy it also counts how the atoms share the space.", "Our own script averages the atoms' charges, and gives any maximum of the density on a bond between two like atoms of a non-metal or metalloid to those atoms.", "The remaining notes are on the crystal's structure and ground state.", "r²SCAN can choose the wrong magnetic order, or give one to a crystal that really has none.", "r²SCAN puts the magnetic metals Cr, Fe and Co too low in energy beside many of their compounds, so this crystal's energy above the hull may be too high."], "caution": "The crystal's structure or ground state is in some doubt; see the notes after the results.", "values": {"mean_charges_e": {"Li": 0.85, "Ba": 1.36, "Co": 0.33, "H": -0.65}, "mean_basin_volumes_Å3": {"Li": 3.1, "Ba": 26.2, "Co": 12.4, "H": 9.7}}, "structure": {"cell": {"a": 5.563, "c": 4.706}, "sites": [["Li", "1a", 0, 0, 0], ["Ba", "2d", "1/3", "2/3", 0.2586], ["Co", "1b", 0, 0, 0.5], ["H", "6i", 0.1501, 0.8499, 0.721]], "relaxed_in": "r²SCAN", "starting_structure": "a calculated one from the Alexandria database"}, "ground_state": {"method": "r²SCAN", "program": "our DFT code", "energy_above_hull_meV_per_atom": 25, "magnetic_order": "antiferromagnetic"}, "notes_on_the_results": {"notes": ["The remaining notes are on the crystal's structure and ground state.", "A non-collinear magnetic order, of which none was calculated, is likely to be lower.", "Without a U, the gap in r²SCAN of a compound with moments on an open d shell can be several times too narrow."]}, "run_times": {"this_property": ["Our DFT code, r²SCAN single point with Bader charges (20 atoms, 150 k-points, spin-polarised): 13 s on 16 vCPUs (AMD EPYC)."]}}